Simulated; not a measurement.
{"series": "Ions by the loss of Br from GeBr₄₋ₙIₙ, in the gas", "what_changes": "the number of Br ligands that I replaces, n", "about": "These values are gathered from the members' own records, and the series may have further members that aren't given here. A pair of members is compared in the methods that have both. The methods disagree on it if two put it in opposite orders, each by more than any stated margin, and it's otherwise too close to tell if one is within that margin. Signs are counted likewise. A percentage is null where the mean size is within the margin. Agreement between methods doesn't show that they're right.", "quantities": [{"quantity": "the threshold at 0 K of dissociative attachment, with the electron on what is lost, in eV", "methods_and_checks": ["A threshold is the least energy that an electron has to bring for the parts at rest, with no barrier or resonance calculated, and a negative one means that the step gives out energy. Single points in PySCF, in a triple-zeta basis with diffuse functions (quadruple zeta for CCSD(T)), on ωB97X-D3(BJ) structures, with a shared spin–orbit shift and, unless the value is vertical, zero-point energy. A member may never have been made. Each ion has the lowest form that any start reached. Other isomers weren't searched for, and may lie lower. Thresholds of attachment aren't checked against measurements."], "members": [{"member": "e⁻ + GeBr4 → GeBr3 + Br⁻", "ωB97M-V": -0.26, "PBE0-D3(BJ)": -0.24, "r²SCAN-D4": -0.34, "B2GP-PLYP-D3(BJ)": -0.17, "CCSD(T)": -0.17}, {"member": "e⁻ + GeBr3I → GeBr2I + Br⁻", "ωB97M-V": -0.31, "PBE0-D3(BJ)": -0.29, "r²SCAN-D4": -0.39, "B2GP-PLYP-D3(BJ)": -0.22, "CCSD(T)": -0.24}, {"member": "e⁻ + GeBr2I2 → GeBrI2 + Br⁻", "ωB97M-V": -0.35, "PBE0-D3(BJ)": -0.33, "r²SCAN-D4": -0.44, "B2GP-PLYP-D3(BJ)": -0.26, "CCSD(T)": -0.29}, {"member": "e⁻ + GeBrI3 → GeI3 + Br⁻", "ωB97M-V": -0.38, "PBE0-D3(BJ)": -0.37, "r²SCAN-D4": -0.48, "B2GP-PLYP-D3(BJ)": -0.3, "CCSD(T)": -0.34}], "agreement": {"margin": 0.05, "all methods": {"on_each_member's_sign": {"agree": 4, "disagree": 0}, "on_each_pair's_order": {"agree": 3, "disagree": 0, "too_close_to_tell": 3}}, "PBE0-D3(BJ) against ωB97M-V": {"on_each_member's_sign": {"agree": 4, "disagree": 0}, "on_each_pair's_order": {"agree": 3, "disagree": 0, "too_close_to_tell": 3}, "mean_difference": 0.0175, "mean_absolute_difference_as_percent_of_the_mean_size": 5.4, "mean_absolute_difference_in_changes_between_members_as_percent_of_their_mean_size": 7.5}, "r²SCAN-D4 against ωB97M-V": {"on_each_member's_sign": {"agree": 4, "disagree": 0}, "on_each_pair's_order": {"agree": 3, "disagree": 0, "too_close_to_tell": 3}, "mean_difference": -0.0875, "mean_absolute_difference_as_percent_of_the_mean_size": 26.9, "mean_absolute_difference_in_changes_between_members_as_percent_of_their_mean_size": 17.5}, "B2GP-PLYP-D3(BJ) against ωB97M-V": {"on_each_member's_sign": {"agree": 4, "disagree": 0}, "on_each_pair's_order": {"agree": 3, "disagree": 0, "too_close_to_tell": 3}, "mean_difference": 0.0875, "mean_absolute_difference_as_percent_of_the_mean_size": 26.9, "mean_absolute_difference_in_changes_between_members_as_percent_of_their_mean_size": 7.5}, "CCSD(T) against ωB97M-V": {"on_each_member's_sign": {"agree": 4, "disagree": 0}, "on_each_pair's_order": {"agree": 3, "disagree": 0, "too_close_to_tell": 3}, "mean_difference": 0.065, "mean_absolute_difference_as_percent_of_the_mean_size": 20.0, "mean_absolute_difference_in_changes_between_members_as_percent_of_their_mean_size": 40.0}}}, {"quantity": "the threshold at 0 K of dissociative ionisation, in eV", "methods_and_checks": ["A threshold is the least energy that an electron has to bring for the parts at rest, with no barrier or resonance calculated, and a negative one means that the step gives out energy. Single points in PySCF, in a triple-zeta basis with diffuse functions (quadruple zeta for CCSD(T)), on ωB97X-D3(BJ) structures, with a shared spin–orbit shift and, unless the value is vertical, zero-point energy. A member may never have been made. Each ion has the lowest form that any start reached. Other isomers weren't searched for, and may lie lower. The check that follows covers only the members that are marked as within it. On 16 measured thresholds of dissociative ionisation (of halomethanes, three hydrides and three carbonyls), ωB97M-V is off by a mean of 0.25 eV (2.1%), which passes the limit of 3% that was set beforehand, as do its trends."], "members": [{"member": "e⁻ + GeBr4 → GeBr3⁺ + Br + 2 e⁻", "ωB97M-V": 11.1, "PBE0-D3(BJ)": 11.16, "r²SCAN-D4": 11.19, "B2GP-PLYP-D3(BJ)": 11.13, "CCSD(T)": 11.15}, {"member": "e⁻ + GeBr3I → GeBr2I⁺ + Br + 2 e⁻", "ωB97M-V": 10.88, "PBE0-D3(BJ)": 10.92, "r²SCAN-D4": 10.94, "B2GP-PLYP-D3(BJ)": 10.88, "CCSD(T)": 10.89}, {"member": "e⁻ + GeBr2I2 → GeBrI2⁺ + Br + 2 e⁻", "ωB97M-V": 10.68, "PBE0-D3(BJ)": 10.71, "r²SCAN-D4": 10.71, "B2GP-PLYP-D3(BJ)": 10.65, "CCSD(T)": 10.66}, {"member": "e⁻ + GeBrI3 → GeI3⁺ + Br + 2 e⁻", "ωB97M-V": 10.5, "PBE0-D3(BJ)": 10.52, "r²SCAN-D4": 10.51, "B2GP-PLYP-D3(BJ)": 10.45, "CCSD(T)": 10.47}], "agreement": {"margin": 0.05, "all methods": {"on_each_member's_sign": {"agree": 4, "disagree": 0}, "on_each_pair's_order": {"agree": 6, "disagree": 0}}, "PBE0-D3(BJ) against ωB97M-V": {"on_each_member's_sign": {"agree": 4, "disagree": 0}, "on_each_pair's_order": {"agree": 6, "disagree": 0}, "mean_difference": 0.0375, "mean_absolute_difference_as_percent_of_the_mean_size": 0.3, "mean_absolute_difference_in_changes_between_members_as_percent_of_their_mean_size": 6.5}, "r²SCAN-D4 against ωB97M-V": {"on_each_member's_sign": {"agree": 4, "disagree": 0}, "on_each_pair's_order": {"agree": 6, "disagree": 0}, "mean_difference": 0.0475, "mean_absolute_difference_as_percent_of_the_mean_size": 0.4, "mean_absolute_difference_in_changes_between_members_as_percent_of_their_mean_size": 13.5}, "B2GP-PLYP-D3(BJ) against ωB97M-V": {"on_each_member's_sign": {"agree": 4, "disagree": 0}, "on_each_pair's_order": {"agree": 6, "disagree": 0}, "mean_difference": -0.0125, "mean_absolute_difference_as_percent_of_the_mean_size": 0.3, "mean_absolute_difference_in_changes_between_members_as_percent_of_their_mean_size": 13.5}, "CCSD(T) against ωB97M-V": {"on_each_member's_sign": {"agree": 4, "disagree": 0}, "on_each_pair's_order": {"agree": 6, "disagree": 0}, "mean_difference": 0.0025, "mean_absolute_difference_as_percent_of_the_mean_size": 0.3, "mean_absolute_difference_in_changes_between_members_as_percent_of_their_mean_size": 13.5}}}, {"quantity": "the threshold at 0 K of dissociative attachment, with the electron on what remains, in eV", "methods_and_checks": ["A threshold is the least energy that an electron has to bring for the parts at rest, with no barrier or resonance calculated, and a negative one means that the step gives out energy. Single points in PySCF, in a triple-zeta basis with diffuse functions (quadruple zeta for CCSD(T)), on ωB97X-D3(BJ) structures, with a shared spin–orbit shift and, unless the value is vertical, zero-point energy. A member may never have been made. Each ion has the lowest form that any start reached. Other isomers weren't searched for, and may lie lower. Thresholds of attachment aren't checked against measurements."], "members": [{"member": "e⁻ + GeBr4 → GeBr3⁻ + Br", "ωB97M-V": -0.89, "PBE0-D3(BJ)": -0.71, "r²SCAN-D4": -0.72, "B2GP-PLYP-D3(BJ)": -0.73, "CCSD(T)": -0.78}, {"member": "e⁻ + GeBr3I → GeBr2I⁻ + Br", "ωB97M-V": -0.92, "PBE0-D3(BJ)": -0.74, "r²SCAN-D4": -0.75, "B2GP-PLYP-D3(BJ)": -0.74, "CCSD(T)": -0.81}, {"member": "e⁻ + GeBr2I2 → GeBrI2⁻ + Br", "ωB97M-V": -0.94, "PBE0-D3(BJ)": -0.76, "r²SCAN-D4": -0.77, "B2GP-PLYP-D3(BJ)": -0.75, "CCSD(T)": -0.83}, {"member": "e⁻ + GeBrI3 → GeI3⁻ + Br", "ωB97M-V": -0.96, "PBE0-D3(BJ)": -0.78, "r²SCAN-D4": -0.79, "B2GP-PLYP-D3(BJ)": -0.76, "CCSD(T)": -0.85}], "agreement": {"margin": 0.05, "all methods": {"on_each_member's_sign": {"agree": 4, "disagree": 0}, "on_each_pair's_order": {"agree": 0, "disagree": 0, "too_close_to_tell": 6}}, "PBE0-D3(BJ) against ωB97M-V": {"on_each_member's_sign": {"agree": 4, "disagree": 0}, "on_each_pair's_order": {"agree": 1, "disagree": 0, "too_close_to_tell": 5}, "mean_difference": 0.18, "mean_absolute_difference_as_percent_of_the_mean_size": 19.4, "mean_absolute_difference_in_changes_between_members_as_percent_of_their_mean_size": null}, "r²SCAN-D4 against ωB97M-V": {"on_each_member's_sign": {"agree": 4, "disagree": 0}, "on_each_pair's_order": {"agree": 1, "disagree": 0, "too_close_to_tell": 5}, "mean_difference": 0.17, "mean_absolute_difference_as_percent_of_the_mean_size": 18.3, "mean_absolute_difference_in_changes_between_members_as_percent_of_their_mean_size": null}, "B2GP-PLYP-D3(BJ) against ωB97M-V": {"on_each_member's_sign": {"agree": 4, "disagree": 0}, "on_each_pair's_order": {"agree": 0, "disagree": 0, "too_close_to_tell": 6}, "mean_difference": 0.182, "mean_absolute_difference_as_percent_of_the_mean_size": 19.7, "mean_absolute_difference_in_changes_between_members_as_percent_of_their_mean_size": null}, "CCSD(T) against ωB97M-V": {"on_each_member's_sign": {"agree": 4, "disagree": 0}, "on_each_pair's_order": {"agree": 1, "disagree": 0, "too_close_to_tell": 5}, "mean_difference": 0.11, "mean_absolute_difference_as_percent_of_the_mean_size": 11.9, "mean_absolute_difference_in_changes_between_members_as_percent_of_their_mean_size": null}}}]}